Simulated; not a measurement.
{"formula": "Rh7Ga3", "space_group": "C2/m", "property": "relaxed structure and formation energy", "method": {"name": "r²SCAN", "program": "dft", "known_error": "On alloys and other crystals with few anions or none in our tests, it missed measured formation enthalpies by 0.05 eV per atom and volumes by 1.5% on average. Its competing phases and elements may have used any of our builds. Put on one zero, their energies agreed within 0.13 meV per atom in nine of ten, but about one magnetic run in fifty ended in another state."}, "notes": ["A learned potential took the relaxation's first steps, and DFT finished it. No distortion of lower symmetry was looked for, except any that an order of spins or orbitals brings, so the crystal may be unstable against one.", "The hull is built from a list of measured and predicted phases of these elements, in the same method. Most of those were relaxed by a learned potential and then loosely by DFT, which in a few left the potential's cell as it was.", "In our tests the cohesive energies of 22 transition metals missed by 0.4 eV per atom on average, and a compound carries its elements' errors in proportion.", "The states at the Fermi level are averaged over about 0.1 eV.", "A label such as Rh1 counts that element's sites, in the structure's order.", "The formation energy is relative to fcc Rh and α-Ga.", "Our list of phases has no other structure of this formula, so none was compared."], "values": {"formation_energy_eV_per_atom": -0.41, "energy_above_hull_meV_per_atom": 28, "cohesive_energy_eV_per_atom": 5.07, "band_gap_eV": 0.0, "states_at_fermi_level_per_eV_per_atom": 0.64, "unenhanced_sommerfeld_coefficient_mJ_per_K2_per_mol_of_atoms": 1.52, "density_g_per_cm3": 11.2, "volume_Å3_per_atom": 13.78, "magnetic_order": "none", "dimensions_of_bonding": 3, "is_polar": false, "nearest_neighbours_Å": {"Rh–Ga": 2.49}, "neighbours": {"Rh1": "4 Ga (2 at 2.49 and 2 at 2.61 Å) and 8 Rh (4 at 2.76 and 4 at 2.81 Å) [cuboctahedron]", "Rh2": "5 Ga at 2.51 to 2.71 Å and 8 Rh at 2.80 to 2.97 Å", "Rh3": "5 Ga (3 at 2.54 and 2 at 3.03 Å) and 8 Rh at 2.65 to 2.90 Å", "Rh4": "4 Ga (2 at 2.53 and 2 at 2.89 Å) and 9 Rh at 2.65 to 2.95 Å", "Ga1": "12 Rh (8 at 2.53 to 2.65 and 4 at 3.03 Å) [distorted cuboctahedron]", "Ga2": "10 Rh at 2.49 to 2.89 Å"}, "shortest_distances_of_other_pairs_Å": {"Ga–Ga": 3.23}, "lowest_mixture_of_other_formulas": [{"formula": "Rh2Ga", "space_group": "Pnma", "share_of_atoms": 0.9, "formation_energy_eV_per_atom": -0.487, "structure_is_from": "Alexandria"}, {"formula": "Rh", "share_of_atoms": 0.1}], "energy_above_that_mixture_meV_per_atom": 28}, "structure": {"cell": {"a": 13.302, "b": 4.115, "c": 5.216, "beta": 105.08}, "sites": [["Rh", "2a", 0, 0, 0], ["Rh", "4i", 0.2059, 0, 0.645], ["Rh", "4i", 0.3797, 0, 0.1143], ["Rh", "4i", 0.4167, 0, 0.6394], ["Ga", "2c", 0, 0, 0.5], ["Ga", "4i", 0.1934, 0, 0.1562]], "relaxed_in": "r²SCAN", "before_relaxation": {"source": "a calculated one from the Alexandria database", "space_group": "C2/m", "cell": {"a": 13.434, "b": 4.154, "c": 5.276, "beta": 104.91}, "sites": [["Rh", "2a", 0, 0, 0], ["Rh", "4i", 0.2062, 0, 0.6454], ["Rh", "4i", 0.3796, 0, 0.1149], ["Rh", "4i", 0.4166, 0, 0.6396], ["Ga", "2c", 0, 0, 0.5], ["Ga", "4i", 0.193, 0, 0.1565]]}}, "notes_on_the_results": {"notes": ["The relaxed crystal is itself among the listed phases, one from Alexandria.", "No lower state came from starting with parallel or opposed spins."]}, "run_times": {"relaxation_and_ground_state": ["The learned potential PET-MAD, first guess at the structure, which DFT may not use (10 atoms): 12 s on 4 vCPUs (Intel Xeon).", "r²SCAN single point, 2 runs (10 atoms): 10 s (72 k-points, spin-polarised) and 13 s (240 k-points, light settings) on 4 vCPUs (AMD EPYC).", "r²SCAN single point, 9 runs (10 atoms): from 6 s to 11 s (both of those: 240 k-points, spin-polarised, light settings) on 16 vCPUs (AMD EPYC), summing to 80 s.", "r²SCAN relaxation (10 atoms, 315 k-points, 6 steps): 15 s on 16 vCPUs (AMD EPYC).", "r²SCAN single point with band energies (10 atoms, 360 k-points, bands at 432 k-points): 14 s on 16 vCPUs (AMD EPYC).", "Together these used 31 vCPU-minutes."]}}